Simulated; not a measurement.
{"formula": "Rb2MnO4", "space_group": "Pnma", "property": "phonon spectrum", "method": {"name": "harmonic phonons by finite displacements in r²SCAN+U", "program": "The DFT code for the forces and phonopy 4.13 for the interpolation, with our own scripts for the force constants and sums", "known_error": "In our tests of r²SCAN on magnetic insulators, mostly with a U, the highest optical frequency at Γ, without any longitudinal shift, was typically 1% from the measured one and at worst 35% (17 crystals), and the entropy, which lacks the spins' part, up to 22% too low (4)."}, "notes": ["The force constants are from frozen waves at 8 distinct wavevectors, on a superlattice that is at least 12 Å across.", "The sums over the modes are given whether or not the crystal survives to each temperature, and leave out anharmonicity, thermal expansion and the spins' part.", "An instability between the calculated wavevectors could be missed, as could a weak one to a uniform strain.", "The Debye temperature is that of a Debye spectrum with the same mean frequency, and can lie far from the usual one, which rests on the sound waves.", "The dispersion's lines are in the reciprocal axes of the conventional cell, and run from Γ up to the wave that doubles the primitive cell. A point with * is interpolated, which is least sure for the lowest branches, and can make a real mode imaginary. Without the LO–TO splitting, its longitudinal modes may be too low at ζ = 0, and any interpolated point is less sure.", "Wavevectors q are in the reciprocal axes of the conventional cell.", "The remaining notes are on the crystal's structure and ground state.", "In our tests on oxides, the gap in r²SCAN with a U missed measured ones by 0.5 eV on average, and was about as often too wide as too narrow.", "r²SCAN+U can choose the wrong magnetic order, or give one to a crystal that really has none."], "caution": "Some of these results are doubtful; see the notes after them.", "structure": {"cell": {"a": 7.993, "b": 6.024, "c": 10.67}, "sites": [["Rb", "4c", 0.0163, 0.25, 0.1951], ["Rb", "4c", 0.3338, 0.25, 0.9094], ["Mn", "4c", 0.2661, 0.25, 0.579], ["O", "4c", 0.2066, 0.25, 0.4314], ["O", "4c", 0.4705, 0.25, 0.5848], ["O", "8d", 0.1901, 0.0294, 0.6487]], "relaxed_in": "r²SCAN+U (U = 1.7 eV on Mn)", "starting_structure": "a calculated one from the Materials Project"}, "values": {"has_imaginary_modes": false, "highest_frequency_cm-1": 948, "optical_frequencies_at_gamma_cm-1": [37, 46, 48, 51, 55, 59, 63, 65, 67, 67, 68, 73, 74, 74, 74, 75, 80, 81, 84, 84, 86, 88, 91, 101, 102, 104, 104, 105, 109, 109, 110, 112, 114, 117, 118, 118, 119, 120, 121, 121, 121, 135, 136, 140, 142, 260, 262, 272, 281, 343, 343, 350, 350, 350, 351, 353, 358, 359, 359, 368, 369, 404, 406, 406, 411, 854, 854, 858, 858, 862, 863, 864, 870, 873, 873, 875, 878, 920, 924, 936, 942], "frequencies_at_zone_boundary_cm-1": {"q = (0, 0, 1/2)": [27, 27, 29, 29, 50, 50, 55, 55, 58, 58, 65, 65, 70, 70, 70, 70, 74, 74, 78, 78, 80, 80, 82, 82, 89, 89, 100, 100, 104, 104, 107, 107, 113, 113, 113, 113, 118, 118, 119, 119, 120, 120, 131, 131, 137, 137, 149, 149, 261, 261, 277, 277, 343, 343, 350, 350, 351, 351, 355, 355, 362, 362, 367, 367, 404, 404, 410, 410, 854, 854, 858, 858, 865, 865, 867, 867, 874, 874, 882, 882, 928, 928, 944, 944], "q = (1/2, 0, 0)": [38, 38, 38, 38, 52, 52, 60, 60, 63, 63, 65, 65, 72, 72, 75, 75, 76, 76, 77, 77, 78, 78, 86, 86, 92, 92, 102, 102, 105, 105, 105, 105, 107, 107, 112, 112, 114, 114, 116, 116, 119, 119, 122, 122, 140, 140, 153, 153, 262, 262, 275, 275, 344, 344, 349, 349, 352, 352, 358, 358, 361, 361, 363, 363, 404, 404, 409, 409, 855, 855, 857, 857, 864, 864, 868, 868, 873, 873, 889, 889, 928, 928, 944, 944], "q = (0, 1/2, 0)": [44, 44, 48, 48, 54, 54, 58, 58, 63, 63, 67, 67, 68, 68, 70, 70, 78, 78, 80, 80, 81, 81, 87, 87, 95, 95, 98, 98, 104, 104, 105, 105, 112, 112, 115, 115, 116, 116, 121, 121, 129, 129, 131, 131, 137, 137, 140, 140, 279, 279, 282, 282, 349, 349, 350, 350, 353, 353, 357, 357, 358, 358, 365, 365, 402, 402, 406, 406, 862, 862, 863, 863, 871, 871, 872, 872, 875, 875, 895, 895, 923, 923, 926, 926], "q = (1/2, 0, 1/2)": [44, 44, 45, 45, 47, 47, 48, 48, 68, 68, 68, 68, 69, 69, 71, 71, 79, 79, 79, 79, 81, 81, 88, 88, 89, 89, 92, 92, 106, 106, 106, 106, 109, 109, 112, 112, 117, 117, 117, 117, 121, 121, 126, 126, 142, 142, 143, 143, 263, 263, 275, 275, 344, 344, 349, 349, 351, 351, 359, 359, 361, 361, 363, 363, 404, 404, 408, 408, 855, 855, 857, 857, 868, 868, 868, 868, 874, 874, 882, 882, 932, 932, 942, 942], "q = (0, 1/2, 1/2)": [46, 46, 52, 52, 54, 54, 57, 57, 62, 62, 62, 62, 69, 69, 72, 72, 74, 74, 78, 78, 82, 82, 88, 88, 93, 93, 98, 98, 106, 106, 107, 107, 111, 111, 115, 115, 117, 117, 118, 118, 128, 128, 131, 131, 140, 140, 140, 140, 279, 279, 282, 282, 346, 346, 350, 350, 352, 352, 357, 357, 362, 362, 363, 363, 401, 401, 406, 406, 858, 858, 863, 863, 871, 871, 871, 871, 877, 877, 898, 898, 915, 915, 932, 932], "q = (1/2, 1/2, 0)": [56, 56, 56, 56, 58, 58, 58, 58, 67, 67, 67, 67, 71, 71, 71, 71, 78, 78, 78, 78, 91, 91, 91, 91, 96, 96, 96, 96, 101, 101, 101, 101, 110, 110, 110, 110, 117, 117, 117, 117, 129, 129, 129, 129, 140, 140, 140, 140, 281, 281, 281, 281, 349, 349, 349, 349, 356, 356, 356, 356, 358, 358, 358, 358, 402, 402, 402, 402, 858, 858, 858, 858, 871, 871, 871, 871, 893, 893, 893, 893, 924, 924, 924, 924], "q = (1/2, 1/2, 1/2)": [56, 56, 56, 56, 59, 59, 59, 59, 66, 66, 66, 66, 70, 70, 70, 70, 76, 76, 76, 76, 89, 89, 89, 89, 98, 98, 98, 98, 104, 104, 104, 104, 111, 111, 111, 111, 117, 117, 117, 117, 129, 129, 129, 129, 139, 139, 139, 139, 281, 281, 281, 281, 348, 348, 348, 348, 355, 355, 355, 355, 359, 359, 359, 359, 402, 402, 402, 402, 858, 858, 858, 858, 871, 871, 871, 871, 891, 891, 891, 891, 925, 925, 925, 925]}, "dispersion_cm-1": {"(ζ, 0, 0)": {"ζ = 0": [0, 0, 0, 37, 46, 48, 51, 55, 59, 63, 65, 67, 67, 68, 73, 73, 74, 74, 75, 80, 81, 84, 84, 87, 88, 91, 101, 102, 104, 104, 105, 109, 109, 110, 112, 114, 117, 117, 118, 119, 120, 121, 121, 121, 135, 136, 140, 142, 260, 262, 272, 281, 343, 343, 350, 350, 350, 351, 353, 358, 359, 359, 368, 369, 404, 406, 406, 411, 854, 854, 858, 858, 862, 863, 864, 870, 873, 873, 875, 878, 920, 924, 936, 942], "ζ = 1/4*": [20, 20, 37, 42, 47, 51, 52, 53, 61, 62, 64, 65, 66, 71, 74, 74, 75, 75, 78, 79, 80, 83, 84, 90, 91, 92, 95, 102, 104, 105, 105, 105, 106, 109, 110, 114, 116, 116, 117, 117, 117, 122, 122, 125, 135, 140, 147, 150, 261, 263, 272, 279, 343, 344, 349, 350, 350, 351, 357, 357, 360, 361, 364, 368, 403, 406, 408, 410, 855, 855, 857, 858, 863, 864, 865, 866, 873, 875, 882, 887, 921, 927, 941, 943], "ζ = 1/2": [38, 38, 38, 38, 52, 52, 60, 60, 63, 63, 65, 65, 72, 72, 75, 75, 76, 76, 77, 77, 78, 78, 86, 86, 92, 92, 102, 102, 105, 105, 105, 105, 107, 107, 112, 112, 114, 114, 116, 116, 119, 119, 122, 122, 140, 140, 153, 153, 262, 262, 275, 275, 344, 344, 349, 349, 352, 352, 358, 358, 361, 361, 363, 363, 404, 404, 409, 409, 855, 855, 857, 857, 864, 864, 868, 868, 873, 873, 889, 889, 928, 928, 944, 944]}, "(0, ζ, 0)": {"ζ = 0": [0, 0, 0, 37, 46, 48, 51, 55, 59, 63, 65, 67, 67, 68, 73, 73, 74, 74, 75, 80, 81, 84, 84, 87, 88, 91, 101, 102, 104, 104, 105, 109, 109, 110, 112, 114, 117, 117, 118, 119, 120, 121, 121, 121, 135, 136, 140, 142, 260, 262, 272, 281, 343, 343, 350, 350, 350, 351, 353, 358, 359, 359, 368, 369, 404, 406, 406, 411, 854, 854, 858, 858, 862, 863, 864, 870, 873, 873, 875, 878, 920, 924, 936, 942], "ζ = 1/4*": [25, 27, 38, 48, 50, 54, 55, 56, 62, 66, 67, 67, 68, 69, 70, 72, 73, 75, 78, 80, 82, 87, 88, 89, 91, 92, 98, 98, 103, 104, 104, 110, 111, 111, 112, 113, 115, 116, 117, 119, 123, 125, 128, 129, 135, 137, 139, 141, 269, 269, 276, 284, 346, 347, 349, 349, 350, 353, 354, 358, 359, 359, 365, 369, 403, 404, 405, 409, 859, 860, 862, 862, 867, 867, 869, 870, 873, 874, 881, 885, 917, 923, 931, 939], "ζ = 1/2": [44, 44, 48, 48, 54, 54, 58, 58, 63, 63, 67, 67, 68, 68, 70, 70, 78, 78, 80, 80, 81, 81, 87, 87, 95, 95, 98, 98, 104, 104, 105, 105, 112, 112, 115, 115, 116, 116, 121, 121, 129, 129, 131, 131, 137, 137, 140, 140, 279, 279, 282, 282, 349, 349, 350, 350, 353, 353, 357, 357, 358, 358, 365, 365, 402, 402, 406, 406, 862, 862, 863, 863, 871, 871, 872, 872, 875, 875, 895, 895, 923, 923, 926, 926]}, "(0, 0, ζ)": {"ζ = 0": [0, 0, 0, 37, 46, 48, 51, 55, 59, 63, 65, 67, 67, 68, 73, 73, 74, 74, 75, 80, 81, 84, 84, 87, 88, 91, 101, 102, 104, 104, 105, 109, 109, 110, 112, 114, 117, 117, 118, 119, 120, 121, 121, 121, 135, 136, 140, 142, 260, 262, 272, 281, 343, 343, 350, 350, 350, 351, 353, 358, 359, 359, 368, 369, 404, 406, 406, 411, 854, 854, 858, 858, 862, 863, 864, 870, 873, 873, 875, 878, 920, 924, 936, 942], "ζ = 1/4*": [14, 16, 28, 35, 38, 50, 55, 56, 58, 62, 63, 68, 68, 69, 70, 74, 74, 75, 76, 77, 81, 82, 85, 85, 85, 91, 96, 100, 104, 104, 106, 109, 110, 112, 114, 116, 118, 118, 119, 120, 120, 121, 123, 130, 135, 139, 140, 146, 260, 262, 273, 280, 343, 343, 350, 350, 350, 351, 354, 356, 361, 361, 367, 368, 404, 405, 408, 411, 854, 854, 858, 858, 863, 863, 865, 869, 873, 874, 879, 881, 922, 931, 932, 947], "ζ = 1/2": [27, 27, 29, 29, 50, 50, 55, 55, 58, 58, 65, 65, 70, 70, 70, 70, 74, 74, 78, 78, 80, 80, 82, 82, 89, 89, 100, 100, 104, 104, 107, 107, 113, 113, 113, 113, 118, 118, 119, 119, 120, 120, 131, 131, 137, 137, 149, 149, 261, 261, 277, 277, 343, 343, 350, 350, 351, 351, 355, 355, 362, 362, 367, 367, 404, 404, 410, 410, 854, 854, 858, 858, 865, 865, 867, 867, 874, 874, 882, 882, 928, 928, 944, 944]}}, "density_of_states": {"bin_width_cm-1": 50, "percent_of_modes": [4, 29, 24, 0, 0, 5, 4, 10, 5, 0, 0, 0, 0, 0, 0, 0, 0, 14, 5]}, "mean_frequency_cm-1": 304, "mean_frequency_by_element_cm-1": {"Rb": 80, "Mn": 397, "O": 392}, "debye_temperature_of_the_mean_frequency_K": 582, "widest_gap_cm-1": 443, "branch_groups": [{"branches": 48, "range_cm-1": [0, 153], "kinetic_energy_percent": {"Rb": 50, "O": 38, "Mn": 12}}, {"branches": 4, "range_cm-1": [260, 284], "kinetic_energy_percent": {"O": 99}}, {"branches": 12, "range_cm-1": [343, 369], "kinetic_energy_percent": {"O": 83, "Mn": 17}}, {"branches": 4, "range_cm-1": [401, 411], "kinetic_energy_percent": {"O": 80, "Mn": 20}}, {"branches": 12, "range_cm-1": [854, 899], "kinetic_energy_percent": {"O": 81, "Mn": 19}}, {"branches": 4, "range_cm-1": [915, 948], "kinetic_energy_percent": {"O": 68, "Mn": 32}}], "zero_point_energy_meV_per_atom": 56.4, "vibrational_free_energy_meV_per_atom": {"50 K": 56, "100 K": 51, "200 K": 32, "298 K": 4, "600 K": -118, "1000 K": -336}, "vibrational_entropy_J_per_K_mol_atoms": {"50 K": 5.0, "100 K": 12.6, "200 K": 23.4, "298 K": 30.9, "600 K": 46.0, "1000 K": 58.2}, "isochoric_heat_capacity_J_per_K_mol_atoms": {"50 K": 8.4, "100 K": 13.3, "200 K": 17.7, "298 K": 20.0, "600 K": 23.1, "1000 K": 24.2}, "isochoric_specific_heat_at_298_K_J_per_g_K": 0.482, "mean_on_site_force_constant_N_per_m": {"Rb": 37, "Mn": 883, "O": 236}, "rms_displacement_along_one_axis_at_298_K_Å": {"Rb": 0.14, "Mn": 0.112, "O": 0.16}, "rms_displacement_along_one_axis_at_0_K_Å": {"Rb": 0.053, "Mn": 0.045, "O": 0.076}, "rms_displacement_by_axis_at_298_K_Å": {"Rb": {"a": 0.134, "b": 0.142, "c": 0.145}, "Mn": {"a": 0.109, "b": 0.114, "c": 0.112}, "O": {"a": 0.155, "b": 0.164, "c": 0.162}}}, "ground_state": {"method": "r²SCAN+U", "program": "dft", "energy_above_hull_meV_per_atom": 0, "magnetic_order": "ferromagnetic", "kind_of_order_is_decided_in_this_method": false}, "notes_on_the_results": {"notes": ["No Born charges could be had, so the LO–TO splitting is left out near Γ, and the top of each band of modes may be too low. So may the highest frequency, and any gap between the bands may be too wide or not be real.", "The zone's boundary is listed only where a wave doubles the cell. The softest mode there has 57% of its kinetic energy on Rb, 24% on O and 19% on Mn, and moves the atoms mostly along b. O moves furthest.", "The forces are those of its calculated ferromagnetic order at 0 K.", "The remaining notes are on the crystal's structure and ground state.", "The magnetic order is undecided, since the lowest states are too close to rank with confidence.", "The gap depends on the order: in r²SCAN+U and on the same k-points, another state, with opposed spins and no net moment, has a gap that is 0.27 eV wider."]}, "run_times": {"this_property": ["r²SCAN+U single point, 110 runs (spin-polarised): from 45 s (28 atoms, 128 k-points) to 6.6 min (56 atoms, 64 k-points) on 16 vCPUs (AMD EPYC), summing to 7.4 h.", "PBEsol+U single point, 2 runs (28 atoms, 24 k-points, spin-polarised): 28 to 29 s each on 4 vCPUs (AMD EPYC).", "PBEsol+U single point, 2 runs (28 atoms, spin-polarised): 19 s (80 k-points) and 26 s (96 k-points) on 16 vCPUs (AMD EPYC).", "PBEsol+U search for the lowest filling of the orbitals (28 atoms, 8 k-points, spin-polarised, light settings): 6.4 min on 4 vCPUs (AMD EPYC).", "PBEsol+U relaxation (28 atoms, 54 k-points, spin-polarised, 6 steps): 32 s on 16 vCPUs (AMD EPYC).", "PBEsol+U single point with band energies, 2 runs (28 atoms, 80 k-points, spin-polarised): 17 s (bands at 4 k-points) and 31 s (bands at 68 k-points) on 16 vCPUs (AMD EPYC).", "phonopy, phonon spectrum and thermal properties from given force constants (28 atoms): 2 s on 4 vCPUs (Intel Xeon).", "phonopy, phonon density of states from given force constants (28 atoms): 2 s on 4 vCPUs (AMD EPYC).", "phonopy, phonon dispersion from given force constants (28 atoms): 2 s on 4 vCPUs (AMD EPYC).", "Together these used 119 vCPU-hours."]}}